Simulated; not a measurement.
{"formula": "C12H12F4O8Zn", "space_group": "P-1", "property": "Seebeck coefficient against doping and temperature", "of": {"carriers": "electrons"}, "method": {"name": "Boltzmann equation at a constant relaxation time, on r²SCAN's bands with spin–orbit coupling and without rVV10", "program": "The DFT code and BoltzTraP2 26.3.1", "known_error": "In our only tests with gaps over 1 eV in r²SCAN, on three oxides and TiCoSb, whose gaps reach 2.2 eV, it fell short of all 14 measured coefficients, typically by a third. Our checks add no k-points between the lines that a note describes, so a value can occasionally be off by several times what they show, above all where many bands cross near an edge, as in a supercell."}, "notes": ["Each mass is that of one parabolic band with as many electrons and the same conductivity or Seebeck coefficient.", "While one sign of carrier conducts, the coefficient depends on how the relaxation time changes with energy, and not on its length. The second set of values has scattering in proportion to the density of states, which in doped crystals missed measurements by more, nearly always falling short, and sometimes had the wrong sign.", "The highest power factor is sought among the dopings of 10¹⁷ to 10²¹ per cm³ that give the coefficient the carriers' own sign, and leave the Fermi level within 0.5 eV of the gap.", "Doping only moves the Fermi level in the static crystal's bands, which is crude at 10²¹ per cm³. Phonon drag and polarons are left out, and whether the crystal can be so doped or so heated isn't calculated.", "The remaining notes are on the crystal's structure and ground state.", "The gap in r²SCAN+rVV10 is typically 20 to 30% too narrow, by our tests."], "caution": "Some of these results are doubtful; see the notes after them.", "structure": {"cell": {"a": 4.99, "b": 8.788, "c": 9.176, "alpha": 116.73, "beta": 97.67, "gamma": 93.47}, "sites": [["Zn", "1a", 0, 0, 0], ["H", "2i", 0.0239, 0.2919, 0.7872], ["H", "2i", 0.1002, 0.0764, 0.6997], ["H", "2i", 0.0939, 0.2974, 0.043], ["H", "2i", 0.3904, 0.7977, 0.1329], ["H", "2i", 0.3979, 0.9267, 0.3489], ["H", "2i", 0.4829, 0.0779, 0.1873], ["C", "2i", 0.0056, 0.1718, 0.7955], ["C", "2i", 0.1961, 0.6723, 0.7674], ["C", "2i", 0.2906, 0.8941, 0.2245], ["C", "2i", 0.3505, 0.583, 0.6289], ["C", "2i", 0.3704, 0.6362, 0.5087], ["C", "2i", 0.4835, 0.4443, 0.6169], ["O", "2i", 0.0459, 0.5819, 0.8042], ["O", "2i", 0.1554, 0.197, 0.9521], ["O", "2i", 0.2333, 0.8362, 0.8364], ["O", "2i", 0.2976, 0.0452, 0.2013], ["F", "2i", 0.2401, 0.7651, 0.5091], ["F", "2i", 0.4839, 0.3909, 0.7318]], "relaxed_in": "r²SCAN+rVV10", "starting_structure": "a measured one from the Crystallography Open Database"}, "values": {"net_doping_per_cm3": [1e+18, 1e+19, 1e+20, 1e+21], "seebeck_coefficient_microvolt_per_K": {"300 K": [-663, -465, -268, -75], "600 K": [-706, -508, -309, -101], "900 K": [-720, -522, -322, -111]}, "seebeck_coefficient_with_scattering_by_density_of_states_microvolt_per_K": {"300 K": [-638, -440, -248, -89], "600 K": [-706, -508, -310, -108], "900 K": [-722, -523, -324, -114]}, "seebeck_coefficient_by_axis_microvolt_per_K": {"best conducting": {"300 K": [-674, -476, -279, -83], "600 K": [-714, -516, -317, -107], "900 K": [-726, -527, -327, -115]}, "second": {"300 K": [-624, -426, -226, -12], "600 K": [-662, -463, -263, -49], "900 K": [-682, -483, -284, -71]}, "third": {"300 K": [-600, -402, -204, -8], "600 K": [-652, -454, -254, -48], "900 K": [-678, -480, -280, -73]}}, "conductivity_over_relaxation_time_1e18_per_ohm_m_s": {"300 K": [0.0067, 0.067, 0.65, 5.1], "600 K": [0.005, 0.05, 0.49, 4.1], "900 K": [0.0039, 0.039, 0.39, 3.2]}, "conductivity_over_relaxation_time_by_axis_1e18_per_ohm_m_s": {"best conducting": {"300 K": [0.016, 0.16, 1.6, 14], "600 K": [0.013, 0.13, 1.3, 11], "900 K": [0.01, 0.1, 1.0, 8.6]}, "second": {"300 K": [0.0037, 0.037, 0.34, 1.6], "600 K": [0.0019, 0.019, 0.18, 1.1], "900 K": [0.0012, 0.012, 0.12, 0.78]}, "third": {"300 K": [0.00064, 0.0063, 0.056, 0.21], "600 K": [0.00029, 0.0029, 0.027, 0.15], "900 K": [0.00018, 0.0018, 0.017, 0.11]}}, "fermi_level_above_the_conduction_band_bottom_eV": {"300 K": [-0.14, -0.08, -0.02, 0.07], "600 K": [-0.33, -0.22, -0.09, 0.06], "900 K": [-0.54, -0.36, -0.18, 0.03]}, "conductivity_mass_in_electron_masses": {"300 K": [4.2, 4.2, 4.3, 5.5], "600 K": [5.6, 5.6, 5.7, 6.9], "900 K": [7.2, 7.2, 7.3, 8.9]}, "seebeck_mass_in_electron_masses": {"300 K": [3.7, 3.7, 3.6, 2.6], "600 K": [2.6, 2.6, 2.5, 1.8], "900 K": [1.9, 1.9, 1.9, 1.4]}, "highest_power_factor_over_relaxation_time_1e10_W_per_m_K2_s": {"300 K": 5.7, "600 K": 6.5, "900 K": 5.7}, "doping_at_that_power_factor_per_cm3": {"300 K": 3e+20, "600 K": 4e+20, "900 K": 4e+20}, "seebeck_coefficient_at_that_power_factor_microvolt_per_K": {"300 K": -180, "600 K": -194, "900 K": -199}, "gap_of_these_bands_eV": 3.43}, "ground_state": {"method": "r²SCAN+rVV10", "program": "dft", "energy_above_hull_meV_per_atom": 269, "magnetic_order": "none"}, "notes_on_the_results": {"notes": ["The bands have a gap of 3.43 eV, against a gap of 3.43 eV without spin–orbit coupling.", "Within 0.3 eV of their bottom, the conduction bands have minima at the zone-boundary point k = (0.5, −0.5, 0) (one valley). Here k is in the reciprocal axes of the conventional cell. Valleys with a barrier of under 15 meV between them count as one. Where two bands cross, the interpolation can make the crossing look like a valley.", "The sums count the calculated bands' states within 1.2 eV of the band edges, with BoltzTraP2's limit on the Fermi function's argument (fd._FD_XMAX) set to 60. For the second set, our script finds the mean squared velocity at each energy in bins of 0.005 meV, on up to eight randomly shifted k-meshes.", "BoltzTraP2 interpolated the bands from 868 k-points that symmetry leaves distinct, and misses further points near the edges by about 1 meV. The crystal's lattice planes lie up to 8.1 Å apart, so each k-point near a band edge was put on a line of 16 across the zone, at right angles to those planes. As a check, the sums were repeated with lines of half as many, and with a Fourier series that is smoother from one line to the next, each time with other random shifts. That changes the given tables of Seebeck coefficients and conductivities by 1% or less, with a coefficient's size taken as at least 86 μV/K and at most 500.", "The values without an axis are for grains of all orientations side by side. In so low a symmetry the axes are the conductivity's principal ones, which are found anew at each doping and temperature. It can conduct under 5% as well along the third as it does at best, so the coefficient there is of little use.", "The remaining notes are on the crystal's structure and ground state.", "Its volume ends 6% smaller than in the measured structure from which it began. The calculation leaves out thermal and zero-point expansion."]}, "run_times": {"this_property": ["r²SCAN single point, 2 runs (37 atoms): 7 s (36 k-points) and 16 s (112 k-points) on 16 vCPUs (AMD EPYC).", "r²SCAN single point with band energies, 2 runs (37 atoms, 36 k-points): 9 s (bands at 46 k-points) and 20 s (bands at 148 k-points) on 16 vCPUs (AMD EPYC).", "r²SCAN+SOC single point with band energies, 2 runs (37 atoms, 36 k-points): 50 s (bands at 58 k-points) and 74 s (bands at 114 k-points) on 16 vCPUs (Intel Xeon).", "r²SCAN+SOC single point with band energies, 3 runs (37 atoms, 36 k-points, bands at 246 k-points): 1.9 to 9.7 min each on 16 vCPUs (Intel Xeon), summing to 14 min.", "BoltzTraP2, band interpolation and Boltzmann transport, 3 runs (37 atoms, 8 bands): from 12 s (436 irreducible k-points) to 15 s (868 irreducible k-points) on 4 vCPUs (AMD EPYC), summing to 42 s.", "BoltzTraP2, band interpolation and search for valleys (37 atoms, 8 bands, 136 irreducible k-points): 2 s on 4 vCPUs (Intel Xeon).", "Together these used 4.5 vCPU-hours."]}}